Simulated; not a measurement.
{"material": "amorphous SiO₂/largely crystalline HfO₂ with an oxide layer of 75% Ga and 25% W", "family": "dipole layers between amorphous silica and largely crystalline hafnia", "design": {"dopant": "W", "codopant": "Ga", "share": 75}, "added_cations_1e14_per_cm2": {"Ga": 5.44, "W": 1.81}, "method": "Learned potentials made this structure. NEP89 quenched the two films, and PET-MAD relaxed them, and then, with every mass set to 25 u, melted the middle of the stack at 5000 K, held it at 3200 K for 4.5 ps, cooled it to 1400 K in 9 ps and then to 100 K, and relaxed it. r²SCAN at 500 eV (PAW, Γ point, dipole correction) then relaxed it for up to 12 steps, towards 0.12 eV/Å. Atoms tagged 0 stayed where the potentials put them, and those tagged 2 moved as one body. The undoped stacks' and crystalline oxides' values were calculated beforehand in the DFT code, with the same PAW files. A threshold shift is the vacuum step of a blank, which is the same stack with a layer of HfO₂, less this stack's.", "check_against_measurements": "This method missed its check: for six elements, differences between mean shifts were 0.32 V off, where 0.25 was allowed and predicting no change gives 0.44. That supports a large change's direction, and not its size. The other quantities are unchecked. No measured shift was compared for Ga. No measured shift was compared for W.", "limits": "There is no silicon channel, gate metal or fixed charge, and the layer was put at the interface by hand. The potentials have no explicit long-range electrostatics. PET-MAD's energies favour large dipoles more than r²SCAN's do, so it probably exaggerates differences between layers. The slab's free faces can set its gap. The melt's height is fixed by an assumed volume for each oxide, which the added thickness mostly repeats.", "note": "This is one small glass. Its step scatters from glass to glass by 0.6 to 1.2 V, depending on the layer, so only the mean of many is a prediction. A state's shares are as the DFT code divides it among the atoms, and another division would give other shares.", "zero_of_the_shifts": "The blank only adds HfO₂ to HfO₂, which should shift nothing, yet its vacuum step lies 0.26 ± 0.05 V from that of the stack with no layer, for an unknown cause. So the zero of these shifts is unsure by about that much, and those from the blank were mostly more negative than the measured ones.", "threshold_shift_of_all_cells_V": {"mean": 0.185, "standard_error": 0.071, "cells": 127, "mean_from_the_stack_with_no_layer": 0.453}, "r2SCAN": {"vacuum_step_hafnia_less_silica_eV": -1.576, "slab_gap_eV": 2.942, "highest_filled_state_shares": {"O": 0.95, "Si": 0.0, "Hf": 0.05, "Ga": 0.0, "W": 0.0}, "lowest_empty_state_shares": {"O": 0.39, "Si": 0.01, "Hf": 0.04, "Ga": 0.01, "W": 0.55}, "threshold_shift_V": 0.148, "largest_force_left_eV_per_angstrom": 0.41, "dopants": {"Ga": {"effective_coordination_number": 4.13, "oxygen_bond_angstrom": 1.866, "share_of_its_oxygens_on_Si": 0.41, "share_of_its_oxygens_on_Hf": 0.59}, "W": {"effective_coordination_number": 4.49, "oxygen_bond_angstrom": 1.841, "share_of_its_oxygens_on_Si": 0.1, "share_of_its_oxygens_on_Hf": 0.8}}, "Si_O_Si_bridges": 42, "oxygens_on_one_Si": 12, "O_O_bonds": 0}, "structure_from_the_learned_potentials": {"cell_angstrom": [10.5, 10.5, 29.0], "elements": "O Si Si Si O O O Si O O O Si Si O Si O Si Si Si O Si O O Si O O O Si Si O O O O O Si O O Si O O Si O O O O Si O O Si O O O O Si O Si O O O Si Si O O Si O O O O O O O O O O O O O O O Hf O O O Hf O O O Hf O O Hf O Hf O O O O Hf O O O Hf O O Hf O O Hf Hf Hf O O O Hf O Hf O O O O O Hf Hf Hf Hf O O O Hf Hf O O Hf O O O Hf Hf Hf O Hf O O O O Ga O O Ga W O O O Ga O O O O O O O Ga O W O Ga Ga", "tags": "00111100000110111001000110100110001110100111110011010100111110001101111012212111111212121221211121122221122121122121221212122111122212221121222111111111111111111111111", "positions_angstrom": [[3.377, 3.662, 5.777], [4.443, 4.417, 6.761], [6.937, 6.266, 8.982], [3.475, 2.278, 11.272], [7.474, 8.997, 10.83], [3.405, 5.445, 10.32], [4.053, 10.207, 8.226], [3.452, 9.07, 7.223], [10.32, 10.194, 5.59], [0.429, 7.787, 6.874], [9.6, 4.135, 7.088], [3.411, 8.7, 11.929], [4.655, 10.422, 9.698], [0.727, 4.237, 5.133], [4.918, 1.365, 13.557], [3.715, 1.1, 10.236], [0.722, 7.697, 11.171], [1.226, 7.245, 8.222], [0.24, 4.218, 8.207], [3.117, 4.753, 13.017], [5.361, 7.169, 6.705], [0.87, 9.965, 8.045], [9.397, 2.346, 5.1], [8.171, 7.661, 11.414], [0.561, 1.214, 10.014], [4.699, 8.564, 6.319], [7.803, 9.679, 13.594], [9.644, 3.925, 5.502], [10.428, 0.563, 8.72], [1.816, 8.825, 11.597], [8.959, 10.387, 9.083], [4.219, 6.012, 6.638], [7.773, 5.666, 7.733], [6.551, 6.678, 5.713], [0.54, 2.664, 10.76], [4.683, 3.329, 10.936], [10.346, 3.688, 9.682], [0.819, 9.331, 6.545], [3.508, 1.694, 12.803], [2.749, 7.837, 8.06], [1.814, 3.294, 5.98], [8.007, 6.69, 10.106], [7.462, 4.388, 19.155], [9.062, 8.683, 15.407], [5.825, 0.523, 12.515], [2.889, 5.843, 11.797], [6.019, 4.172, 6.368], [0.948, 5.666, 8.318], [7.702, 10.394, 10.079], [8.096, 0.888, 11.312], [9.992, 1.498, 7.467], [9.752, 7.914, 11.773], [1.41, 1.772, 5.569], [4.563, 4.466, 9.77], [2.364, 9.515, 6.094], [7.235, 5.285, 6.223], [1.324, 6.259, 11.682], [2.108, 3.046, 10.938], [0.57, 7.792, 9.58], [7.425, 0.525, 12.732], [7.656, 4.892, 14.679], [4.112, 3.984, 8.286], [5.928, 7.349, 8.233], [10.37, 1.303, 5.886], [7.443, 7.178, 12.738], [1.261, 3.411, 15.292], [1.483, 3.366, 7.578], [6.235, 0.27, 9.485], [4.372, 9.203, 10.734], [8.049, 1.539, 13.828], [6.008, 5.152, 9.689], [8.346, 4.826, 5.107], [2.267, 5.285, 16.977], [3.397, 5.41, 22.083], [10.396, 0.158, 22.08], [1.823, 6.711, 20.176], [6.896, 7.937, 21.892], [1.5, 1.628, 20.272], [5.258, 10.14, 17.637], [3.352, 7.887, 19.724], [5.235, 7.297, 20.092], [10.497, 10.447, 17.42], [3.662, 7.955, 17.528], [10.397, 3.936, 23.468], [1.52, 8.414, 15.725], [8.645, 2.642, 23.84], [5.4, 5.538, 17.248], [1.646, 1.272, 22.362], [7.03, 7.389, 17.894], [5.146, 7.894, 23.848], [3.397, 3.934, 23.465], [9.522, 5.856, 17.535], [5.148, 1.271, 22.362], [4.994, 2.37, 16.945], [2.547, 2.693, 17.98], [2.422, 0.387, 16.469], [3.395, 2.683, 21.879], [7.198, 8.009, 19.792], [5.123, 1.292, 20.258], [1.65, 5.082, 23.899], [3.396, 0.156, 22.077], [8.646, 6.528, 22.38], [1.646, 2.642, 23.833], [7.749, 0.328, 16.406], [1.019, 1.795, 16.62], [8.647, 10.338, 23.896], [10.397, 5.412, 22.087], [6.63, 2.766, 19.802], [10.396, 9.191, 23.475], [7.559, 5.341, 17.475], [5.638, 8.134, 15.368], [5.146, 2.64, 23.834], [10.389, 2.687, 21.881], [10.469, 6.246, 19.355], [5.147, 5.081, 23.898], [4.01, 4.081, 17.402], [10.388, 7.938, 21.894], [8.644, 7.895, 23.854], [8.678, 1.778, 20.157], [6.895, 2.685, 21.88], [0.401, 4.418, 19.583], [8.646, 1.275, 22.365], [8.792, 0.677, 18.325], [5.149, 6.523, 22.376], [6.898, 3.934, 23.468], [10.136, 2.283, 18.05], [8.126, 9.643, 19.366], [0.496, 7.75, 17.993], [3.478, 8.456, 15.122], [3.397, 9.19, 23.472], [6.898, 5.41, 22.084], [1.648, 10.337, 23.893], [10.207, 7.251, 16.121], [5.145, 10.337, 23.894], [1.644, 7.895, 23.846], [8.648, 5.083, 23.9], [1.677, 9.396, 17.564], [3.362, 2.12, 19.76], [6.897, 9.189, 23.474], [3.799, 4.062, 15.375], [1.647, 6.524, 22.376], [6.897, 0.157, 22.08], [3.394, 7.935, 21.891], [8.668, 6.731, 20.209], [8.854, 4.297, 13.821], [9.553, 2.643, 13.746], [3.601, 9.364, 13.398], [5.084, 0.538, 15.007], [8.913, 10.498, 14.956], [2.105, 5.054, 15.21], [3.249, 6.581, 14.829], [10.404, 2.582, 12.191], [4.676, 3.66, 19.347], [4.796, 4.345, 13.816], [3.779, 7.14, 12.17], [7.004, 1.69, 18.169], [2.607, 9.633, 19.35], [8.126, 6.37, 15.383], [5.625, 2.762, 13.801], [0.602, 6.001, 14.814], [7.478, 3.996, 16.049], [7.361, 7.91, 14.409], [10.232, 1.33, 15.025], [5.928, 0.873, 16.666], [6.237, 5.352, 14.056], [10.455, 2.714, 19.896], [5.38, 7.377, 17.047]]}, "structure_after_r2SCAN": {"cell_angstrom": [10.5, 10.5, 29.0], "elements": "O Si Si Si O O O Si O O O Si Si O Si O Si Si Si O Si O O Si O O O Si Si O O O O O Si O O Si O O Si O O O O Si O O Si O O O O Si O Si O O O Si Si O O Si O O O O O O O O O O O O O O O Hf O O O Hf O O O Hf O O Hf O Hf O O O O Hf O O O Hf O O Hf O O Hf Hf Hf O O O Hf O Hf O O O O O Hf Hf Hf Hf O O O Hf Hf O O Hf O O O Hf Hf Hf O Hf O O O O Ga O O Ga W O O O Ga O O O O O O O Ga O W O Ga Ga", "tags": "00111100000110111001000110100110001110100111110011010100111110001101111012212111111212121221211121122221122121122121221212122111122212221121222111111111111111111111111", "positions_angstrom": [[3.377, 3.662, 5.777], [4.443, 4.417, 6.761], [6.938, 6.279, 8.976], [3.457, 2.376, 11.314], [7.414, 9.078, 10.707], [3.389, 5.517, 10.321], [4.053, 10.207, 8.226], [3.452, 9.07, 7.223], [10.32, 10.194, 5.59], [0.429, 7.787, 6.874], [9.6, 4.135, 7.088], [3.39, 8.872, 11.82], [4.652, 10.553, 9.668], [0.727, 4.237, 5.133], [4.926, 1.676, 13.703], [3.682, 1.176, 10.287], [0.692, 7.796, 11.157], [1.226, 7.245, 8.222], [0.24, 4.218, 8.207], [3.189, 5.058, 13.088], [5.361, 7.169, 6.705], [0.87, 9.965, 8.045], [9.397, 2.346, 5.1], [8.122, 7.784, 11.349], [0.531, 1.259, 10.024], [4.699, 8.564, 6.319], [7.803, 9.957, 13.788], [9.644, 3.925, 5.502], [10.428, 0.563, 8.72], [1.783, 8.96, 11.527], [8.946, 10.451, 9.103], [4.219, 6.012, 6.638], [7.773, 5.666, 7.733], [6.551, 6.678, 5.713], [0.498, 2.717, 10.769], [4.656, 3.412, 10.944], [10.316, 3.722, 9.676], [0.819, 9.331, 6.545], [3.542, 1.937, 12.889], [2.749, 7.837, 8.06], [1.814, 3.294, 5.98], [7.984, 6.726, 10.117], [7.473, 5.278, 19.291], [9.486, 9.542, 15.718], [5.861, 0.845, 12.673], [2.914, 6.013, 11.783], [6.019, 4.172, 6.368], [0.948, 5.666, 8.318], [7.674, 10.515, 10.075], [8.096, 0.935, 11.356], [9.992, 1.498, 7.467], [9.703, 8.024, 11.728], [1.41, 1.772, 5.569], [4.538, 4.524, 9.76], [2.364, 9.515, 6.094], [7.235, 5.285, 6.223], [1.334, 6.396, 11.717], [2.059, 3.097, 11.008], [0.551, 7.807, 9.565], [7.462, 0.741, 12.815], [7.751, 5.462, 14.82], [4.112, 3.984, 8.286], [5.928, 7.349, 8.233], [10.37, 1.303, 5.886], [7.303, 7.462, 12.67], [1.292, 4.143, 15.267], [1.483, 3.366, 7.578], [6.22, 0.475, 9.497], [4.415, 9.307, 10.664], [8.125, 1.847, 13.802], [5.996, 5.179, 9.684], [8.346, 4.826, 5.107], [2.321, 6.025, 16.991], [3.441, 6.52, 22.225], [10.44, 1.269, 22.222], [1.876, 7.853, 20.348], [6.94, 9.047, 22.034], [1.521, 2.633, 20.415], [5.403, 10.861, 17.883], [3.429, 9.004, 19.895], [5.239, 8.312, 20.274], [10.661, 11.376, 17.675], [3.725, 8.798, 17.791], [10.441, 5.046, 23.61], [1.788, 9.195, 15.833], [8.689, 3.752, 23.982], [5.44, 6.28, 17.381], [1.69, 2.383, 22.504], [7.011, 8.232, 18.049], [5.19, 9.005, 23.99], [3.441, 5.045, 23.607], [9.539, 6.876, 17.718], [5.192, 2.382, 22.504], [4.941, 2.983, 16.966], [2.551, 3.432, 18.048], [2.422, 1.297, 16.418], [3.439, 3.794, 22.021], [7.223, 8.994, 19.904], [5.22, 2.15, 20.449], [1.694, 6.192, 24.041], [3.44, 1.267, 22.218], [8.69, 7.638, 22.521], [1.69, 3.752, 23.975], [7.783, 1.09, 16.518], [1.012, 2.67, 16.699], [8.691, 11.449, 24.038], [10.441, 6.522, 22.229], [6.653, 3.614, 19.898], [10.44, 10.302, 23.617], [7.625, 6.196, 17.613], [5.623, 8.631, 15.449], [5.19, 3.751, 23.976], [10.433, 3.798, 22.023], [10.533, 7.283, 19.53], [5.191, 6.191, 24.04], [4.036, 4.797, 17.501], [10.432, 9.049, 22.035], [8.688, 9.006, 23.996], [8.729, 2.742, 20.263], [6.939, 3.795, 22.022], [0.458, 5.453, 19.696], [8.69, 2.385, 22.507], [8.867, 1.628, 18.436], [5.193, 7.634, 22.518], [6.942, 5.044, 23.609], [10.164, 3.258, 18.157], [8.188, 10.593, 19.461], [0.727, 8.659, 18.121], [3.627, 9.1, 15.02], [3.441, 10.3, 23.613], [6.942, 6.52, 22.226], [1.692, 11.448, 24.035], [10.469, 8.054, 16.283], [5.189, 11.447, 24.036], [1.688, 9.006, 23.988], [8.692, 6.193, 24.042], [1.854, 10.326, 17.562], [3.35, 2.601, 19.718], [6.941, 10.3, 23.616], [3.868, 4.745, 15.496], [1.691, 7.635, 22.518], [6.941, 1.267, 22.222], [3.438, 9.045, 22.033], [8.711, 7.775, 20.349], [8.873, 4.774, 13.911], [9.544, 3.124, 13.743], [3.631, 9.687, 13.203], [4.997, 0.852, 15.17], [8.941, 11.132, 15.109], [2.177, 5.757, 15.22], [3.306, 7.222, 14.724], [10.28, 2.753, 12.17], [4.729, 4.274, 19.322], [4.855, 4.705, 13.946], [3.782, 7.335, 12.073], [7.004, 2.512, 18.242], [2.916, 10.903, 19.327], [8.139, 7.042, 15.352], [5.596, 3.073, 14.054], [0.693, 6.759, 14.89], [7.666, 4.735, 16.281], [7.132, 8.242, 14.292], [10.186, 2.062, 15.182], [5.95, 1.543, 16.781], [6.287, 5.727, 14.197], [10.503, 3.743, 19.999], [5.356, 8.115, 17.248]]}, "run_times": ["melt and quench of 2 cells with the learned potential PET-MAD, 64 runs (167 atoms): 2,090 to 6,713 s each on 4 vCPUs (AMD EPYC, Intel Xeon).", "r²SCAN relaxation, 127 runs (167 atoms): 114 to 1,337 s each on 16 vCPUs (AMD EPYC, Intel Xeon).", "HSE06 single point, 4 runs (167 atoms): 432 to 1,443 s each on 16 vCPUs (AMD EPYC, Intel Xeon)."]}